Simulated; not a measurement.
{"formula": "Hf4FeRu3", "space_group": "Pmmm", "property": "plasma frequency and Fermi velocity", "method": {"name": "r²SCAN", "program": "The DFT code and BoltzTraP2 26.3.1", "known_error": "In our tests on 28 metals, its plasma frequencies missed the measured ones by 13% in the median and were mostly too high, most of all in the magnets Fe and FeSn, at 1.7 and 2.6 times the measured."}, "notes": ["BoltzTraP2 interpolated the bands from 351 irreducible k-points. The sums over the Fermi surface are at 300 K, without spin–orbit coupling. The plasma frequency is Drude's, unscreened. All electrons are taken to have one mean free path λ, which isn't calculated. Correlations that make electrons heavier are left out.", "These are the figures of the magnetic order that is given, and can change much with that order.", "The remaining notes are on the crystal's structure and ground state.", "r²SCAN puts the magnetic metals Cr, Fe and Co too low in energy beside many of their compounds, so one that has been made can seem unstable, most of all where that element is among its competing phases.", "r²SCAN can give a metal moments that are too large, or that the real one lacks, and can choose the wrong order."], "values": {"plasma_frequency_eV": 3.63, "rms_fermi_velocity_1e5_m_per_s": 6.26, "resistivity_times_mean_free_path_1e-16_ohm_m2": 24.2, "lowest_plasma_frequency_eV": 3.57, "highest_plasma_frequency_eV": 3.74, "resistivity_times_mean_free_path_along_best_axis_1e-16_ohm_m2": 22.5, "resistivity_times_mean_free_path_along_worst_axis_1e-16_ohm_m2": 25.2}, "structure": {"cell": {"a": 3.22, "b": 4.535, "c": 9.066}, "sites": [["Hf", "1a", 0, 0, 0], ["Hf", "1c", 0, 0, 0.5], ["Hf", "2r", 0, 0.5, 0.2447], ["Fe", "1f", 0.5, 0.5, 0], ["Ru", "1h", 0.5, 0.5, 0.5], ["Ru", "2s", 0.5, 0, 0.2489]], "relaxed_in": "r²SCAN", "starting_structure": "a calculated one from the Alexandria database"}, "ground_state": {"method": "r²SCAN", "program": "dft", "energy_above_hull_meV_per_atom": 22, "magnetic_order": "antiferromagnetic"}, "notes_on_the_results": {"notes": ["The plasma frequency is 3.74 eV along c, 3.58 along b and 3.57 along a, with a root mean square of 3.63. On their own k-mesh, these sums have 0.21 states per eV and atom at the Fermi level.", "The resistivity times λ is 22.5 × 10⁻¹⁶ Ω m² along c, 25.1 along b and 25.2 along a, with a harmonic mean of 24.2."]}, "run_times": {"this_property": ["r²SCAN single point with band energies, 5 runs (16 atoms, 320 k-points, spin-polarised): from 47 s (bands at 60 k-points) to 2.6 min (bands at 320 k-points) on 16 vCPUs (AMD EPYC), summing to 8.8 min.", "BoltzTraP2, band interpolation and Boltzmann transport, 3 runs (16 atoms, 14 bands): from 8 s (60 irreducible k-points) to 9 s (351 irreducible k-points) on 4 vCPUs (Intel Xeon), summing to 25 s.", "Together these used 2.4 vCPU-hours."]}}